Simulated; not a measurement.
{"formula": "CuSe2Br6", "space_group": "P-1", "property": "relaxed structure and formation energy", "method": {"name": "r²SCAN+rVV10", "program": "dft", "known_error": "On crystals of molecules or chains in our tests, it missed measured formation enthalpies by 0.07 eV per atom and volumes by 3% on average. Its competing phases and elements may have used any of our builds. Put on one zero, their energies agreed within 0.13 meV per atom in nine of ten, but about one magnetic run in fifty ended in another state."}, "notes": ["The hull is built from a list of measured and predicted phases of these elements, in the same method. Most of those were relaxed by a learned potential and then loosely by DFT, which in a few left the potential's cell as it was.", "In our tests the cohesive energies of 22 transition metals missed by 0.4 eV per atom on average, and a compound carries its elements' errors in proportion.", "The cohesive energy is relative to free atoms, and not to free molecules.", "A label such as Br1 counts that element's sites, in the structure's order.", "The formation energy is relative to fcc Cu, trigonal Se and solid Br₂.", "Our list of phases has no other structure of this formula, so none was compared.", "r²SCAN binds monovalent Cu in halides too weakly against divalent Cu and the metal, by 0.3 to 0.5 eV for each Cu atom in our tests against measurement. So it makes the real CuCl, CuBr and CuI unstable, and halides with less Cu too stable.", "A non-collinear magnetic order, of which none was calculated, may be lower.", "Its gap is called direct or indirect in the zone of the magnetic cell, which is twice as large as the crystal's primitive cell and folds its bands.", "Without a U, the gap in r²SCAN+rVV10 of a compound with moments on an open d shell can be several times too narrow.", "r²SCAN+rVV10 can choose the wrong magnetic order, or give one to a crystal that really has none."], "caution": "Some of these results are doubtful; see the notes after them.", "values": {"formation_energy_eV_per_atom": -0.202, "energy_above_hull_meV_per_atom": 24, "cohesive_energy_eV_per_atom": 2.25, "band_gap_eV": 0.45, "gap_is_direct": false, "least_direct_gap_eV": 0.62, "density_g_per_cm3": 4.43, "volume_Å3_per_atom": 29.17, "magnetic_order": "antiferromagnetic", "kind_of_order_is_decided_in_this_method": true, "net_moment_μB_per_formula_unit": 0.0, "dimensions_of_bonding": 0, "is_polar": false, "nearest_neighbours_Å": {"Se–Br": 2.33, "Cu–Br": 2.4}, "neighbours": {"Cu": "4 Br (2 at 2.40 and 2 at 3.07 Å) and 2 Se at 2.45 Å", "Se": "2 Br at 2.33 and 2.34 Å and 1 Cu at 2.45 Å", "Br1": "1 Se at 2.34 Å", "Br2": "1 Se at 2.33 Å", "Br3": "2 Cu at 2.40 and 3.07 Å (95° apart)"}, "lowest_mixture_of_other_formulas": [{"formula": "SeBr4", "space_group": "C2/c", "share_of_atoms": 0.556, "formation_energy_eV_per_atom": -0.154, "structure_is_by_analogy": true}, {"formula": "CuBr2", "space_group": "C2/m", "share_of_atoms": 0.333, "formation_energy_eV_per_atom": -0.422, "structure_is_from": "the Materials Project"}, {"formula": "Se", "share_of_atoms": 0.111}], "energy_above_that_mixture_meV_per_atom": 24}, "structure": {"cell": {"a": 4.057, "b": 7.677, "c": 8.883, "alpha": 103.8, "beta": 101.64, "gamma": 90.94}, "sites": [["Cu", "1a", 0, 0, 0], ["Se", "2i", 0.3345, 0.2269, 0.2238], ["Br", "2i", 0.075, 0.4934, 0.2063], ["Br", "2i", 0.2315, 0.1926, 0.4645], ["Br", "2i", 0.3342, 0.1462, 0.8652]], "relaxed_in": "r²SCAN+rVV10", "before_relaxation": {"source": "a calculated one, made by putting other elements into a structure from the Materials Project or the Crystallography Open Database and relaxing it with the learned potential PET-OMat", "space_group": "P-1", "cell": {"a": 4.845, "b": 7.646, "c": 9.68, "alpha": 107.07, "beta": 93.44, "gamma": 94.5}, "sites": [["Cu", "1a", 0, 0, 0], ["Se", "2i", 0.3166, 0.2002, 0.1988], ["Br", "2i", 0.0682, 0.4628, 0.2176], ["Br", "2i", 0.2434, 0.1526, 0.4261], ["Br", "2i", 0.3282, 0.1307, 0.8773]]}}, "notes_on_the_results": {"notes": ["DFT reaches this structure both by itself and after a learned potential has taken the relaxation's first steps. No distortion of lower symmetry was looked for, except any that an order of spins or orbitals brings, so the crystal may be unstable against one.", "The crystal's relaxation moved far from the starting structure.", "Through its 4 Br, Cu shares edges with 2 Cu. That count leaves out Se.", "The strongest bonds, judged by their lengths, form separate CuSe₂Br₆ groups, and the shortest contact between those is Cu–Br at 3.07 Å."]}, "run_times": {"relaxation_and_ground_state": ["r²SCAN+rVV10 single point, 3 runs (9 atoms): from 16 s (36 k-points, spin-polarised) to 23 s (72 k-points, light settings) on 4 vCPUs (Intel Xeon), summing to 57 s.", "r²SCAN+rVV10 single point, 20 runs (spin-polarised): from 6 s (9 atoms, 72 k-points, light settings) to 23 s (9 atoms, 160 k-points) on 16 vCPUs (Intel Xeon), summing to 4.7 min.", "r²SCAN+rVV10 relaxation, 7 runs (spin-polarised): from 12 s (9 atoms, 48 k-points, 2 steps) to 82 s (9 atoms, 72 k-points, 6 steps) on 16 vCPUs (Intel Xeon), summing to 4.8 min.", "r²SCAN+rVV10 single point with band energies, 3 runs (18 atoms, 96 k-points, spin-polarised): from 45 s (bands at 15 k-points) to 74 s (bands at 180 k-points) on 16 vCPUs (Intel Xeon), summing to 2.8 min.", "Together these used 3.3 vCPU-hours."]}}